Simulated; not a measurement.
{"formula": "La2Ni5Si3", "space_group": "Ibam", "property": "optical response and colour of a metal", "method": {"name": "r²SCAN", "program": "dft", "known_error": "In our tests on 21 metals, its reflectance near 633 nm missed the measured one by 4 percentage points in the median, but by 19 to 28 in copper, TiN and AuAl₂, and in an earlier test by 38 in VN."}, "notes": ["The spectrum is that of independent particles, without local fields or spin–orbit coupling. The free electrons' damping isn't calculated, but taken as 0.1 eV. The transitions between bands are smeared by 0.1 eV, and their lifetimes, which would smooth peaks and dips, are left out.", "A reflectance is a flat surface's at normal incidence, and the colour is that of its mirror reflection in daylight. They and ε are means over polarisations. The film is free-standing and has that mean ε, and the sunlight is AM1.5G. The sphere is far smaller than the wavelength, and a value for a range is a mean over photon energy.", "r²SCAN misplaces the f levels of La, so the transitions from or to them are unreliable.", "The lowest plasmon is taken as the first energy at which ε₁ rises through zero with an ε₂ under 2, or under 5 if that zero is sharp. The strongest peak of energy loss can lie far higher. Over 8 eV ε₁ often grazes zero, so the plasmon can be many eV wide, and another zero could have counted. Its energy hasn't been tested against measurement."], "values": {"unscreened_plasma_energy_of_free_electrons_eV": 2.67, "least_unscreened_plasma_energy_over_polarisations_eV": 2.1, "polarisation_of_plasmon_and_onset": "along c", "lowest_plasmon_eV": 14.82, "interband_onset_eV": null, "reflectance_percent": {"450 nm": 44, "550 nm": 50, "633 nm": 56, "650 nm": 56}, "permittivity_at_633_nm": {"ε1": -4.4, "ε2": 15}, "interband_ε2": {"0.5 eV": 119, "0.75 eV": 59, "1 eV": 32, "1.25 eV": 23, "1.5 eV": 19, "2 eV": 14, "3 eV": 9.8, "5 eV": 8.0}, "plasmonic_quality_−ε1/ε2_at_633_nm": 0.29, "colour_CIELAB": {"L*": 77, "a*": 1, "b*": 7, "C*": 8}, "sunlight_absorbed_by_an_opaque_piece_percent": 40, "daylight_through_a_10_nm_film_percent": 33, "width_of_hyperbolic_range_eV": 0.0, "absorption_of_a_small_sphere_in_water_um2_per_um3": {"400 to 700 nm": 22, "700 to 1350 nm": 6.2}, "mean_interband_ε2_from_800_to_2500_nm": 44}, "structure": {"cell": {"a": 9.436, "b": 11.784, "c": 5.742}, "sites": [["La", "8j", 0.2456, 0.3693, 0], ["Ni", "4a", 0, 0, 0.25], ["Ni", "8g", 0, 0.2307, 0.25], ["Ni", "8j", 0.1182, 0.621, 0], ["Si", "4b", 0.5, 0, 0.25], ["Si", "8j", 0.1272, 0.1155, 0]], "relaxed_in": "r²SCAN", "starting_structure": "a calculated one from the Alexandria database"}, "ground_state": {"method": "r²SCAN", "program": "dft", "energy_above_hull_meV_per_atom": 79, "magnetic_order": "none"}, "notes_on_the_results": {"notes": ["The free electrons' plasma energy is 2.67 eV (2.5 along a, 2.1 along b and 3.2 along c). The plasmon is given for light polarised along c, where the crystal conducts best. That polarisation's ε₁ first rises through zero at 3.81 eV, but with an ε₂ of 7.2 that is too damped to count as a plasmon. The lowest zero that is sharp, or has little loss, is the plasmon at 14.82 eV.", "For light polarised along c, the ε₂ of the transitions between bands is already over 1 at 0.3 eV, the lowest energy that is looked at, so no onset is given. A clear window, in which it stays under 1 just above the plasmon, is looked for only where the plasmon lies under 5 eV.", "The absorption of a small sphere of it in water has no strong, clear peak between 0.5 and 5 eV, but rises to 57 μm² per μm³ by 5 eV. The sphere's plasmon needs ε₁ near −3.5 and a small ε₂.", "From 4.62 eV to 5.91 eV, ε₁ is negative for one polarisation and positive for another, and that is the widest of several such stretches. But to count as hyperbolic it has to be larger in size than ε₂ in both, and no such range is 0.05 eV wide. Within that stretch it comes nearest at 5.12 eV, where ε is −0.86 + 7.7i along a, 0.63 + 7.5i along b and −0.65 + 7.8i along c."]}, "run_times": {"this_property": ["r²SCAN single point with independent-particle optics (20 atoms, 192 k-points, 96-point k-mesh for the optics, 320 bands, k·p interpolation between the k-points): 2.2 min on 16 vCPUs (Intel Xeon)."]}}